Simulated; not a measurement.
{"material": "amorphous SiO₂/largely crystalline HfO₂ with an oxide layer of 75% Ca and 25% Ti", "family": "dipole layers between amorphous silica and largely crystalline hafnia", "design": {"dopant": "Ti", "codopant": "Ca", "share": 75}, "added_cations_1e14_per_cm2": {"Ca": 5.44, "Ti": 1.81}, "method": "Learned potentials made this structure. NEP89 quenched the two films, and PET-MAD relaxed them, and then, with every mass set to 25 u, melted the middle of the stack at 5000 K, held it at 3200 K for 4.5 ps, cooled it to 1400 K in 9 ps and then to 100 K, and relaxed it. r²SCAN at 500 eV (PAW, Γ point, dipole correction) then relaxed it for up to 12 steps, towards 0.12 eV/Å. Atoms tagged 0 stayed where the potentials put them, and those tagged 2 moved as one body. The undoped stacks' and crystalline oxides' values were calculated beforehand in the DFT code, with the same PAW files. A threshold shift is the vacuum step of a blank, which is the same stack with a layer of HfO₂, less this stack's.", "check_against_measurements": "This method missed its check: for six elements, differences between mean shifts were 0.32 V off, where 0.25 was allowed and predicting no change gives 0.44. That supports a large change's direction, and not its size. The other quantities are unchecked. No measured shift was compared for Ca. Measured with Ti alone, in other stacks: about +0.25 V for 1 nm of its oxide (Maeng et al., Applied Physics Letters 96, 082905, 2010).", "limits": "There is no silicon channel, gate metal or fixed charge, and the layer was put at the interface by hand. The potentials have no explicit long-range electrostatics. PET-MAD's energies favour large dipoles more than r²SCAN's do, so it probably exaggerates differences between layers. The slab's free faces can set its gap. The melt's height is fixed by an assumed volume for each oxide, which the added thickness mostly repeats.", "note": "This is one small glass. Its step scatters from glass to glass by 0.6 to 1.2 V, depending on the layer, so only the mean of many is a prediction. A state's shares are as the DFT code divides it among the atoms, and another division would give other shares.", "zero_of_the_shifts": "The blank only adds HfO₂ to HfO₂, which should shift nothing, yet its vacuum step lies 0.26 ± 0.05 V from that of the stack with no layer, for an unknown cause. So the zero of these shifts is unsure by about that much, and those from the blank were mostly more negative than the measured ones.", "threshold_shift_of_all_cells_V": {"mean": -0.563, "standard_error": 0.072, "cells": 128, "mean_from_the_stack_with_no_layer": -0.298}, "r2SCAN": {"vacuum_step_hafnia_less_silica_eV": -1.007, "slab_gap_eV": 3.293, "highest_filled_state_shares": {"O": 0.93, "Si": 0.0, "Hf": 0.03, "Ca": 0.03, "Ti": 0.0}, "lowest_empty_state_shares": {"O": 0.21, "Si": 0.0, "Hf": 0.03, "Ca": 0.01, "Ti": 0.74}, "threshold_shift_V": -0.653, "largest_force_left_eV_per_angstrom": 0.092, "dopants": {"Ca": {"effective_coordination_number": 5.04, "oxygen_bond_angstrom": 2.355, "share_of_its_oxygens_on_Si": 0.46, "share_of_its_oxygens_on_Hf": 0.5}, "Ti": {"effective_coordination_number": 4.11, "oxygen_bond_angstrom": 1.84, "share_of_its_oxygens_on_Si": 0.11, "share_of_its_oxygens_on_Hf": 0.78}}, "Si_O_Si_bridges": 45, "oxygens_on_one_Si": 6, "O_O_bonds": 0}, "structure_from_the_learned_potentials": {"cell_angstrom": [10.5, 10.5, 29.0], "elements": "O O O O O O Si O O O O Si O Si O O O O O O Si Si O O O Si O O Si Si O O Si O O O Si Si O O O Si O Si O Si O O O O O Si Si Si O O Si Si O Si O Si O Si O O O Si O O O Si O Hf Hf O O Hf O Hf Hf O O Hf O O Hf O O O O O Hf Hf Hf O O O O O O Hf O Hf O O O Hf O Hf O Hf Hf Hf O O Hf O O O O O O Hf O O O O O O O O Hf O O O Hf Hf O O Hf Hf O O O O Ca Ca Ca O Ti Ti O O O O Ca O O Ca O Ca", "tags": "011100101001001010101011100101000010110010110100011001110010010011011101122211221122222221111111222122221222111221111121211112221121122121222111111111111111111111", "positions_angstrom": [[5.513, 0.102, 5.718], [0.09, 0.596, 12.442], [1.71, 4.12, 11.54], [6.165, 7.162, 10.774], [1.048, 9.253, 6.481], [4.401, 6.578, 8.606], [4.32, 3.682, 9.839], [0.268, 1.223, 5.676], [9.613, 8.875, 11.319], [9.171, 1.807, 7.663], [7.974, 6.078, 5.548], [5.266, 2.61, 12.257], [6.774, 4.021, 6.527], [9.333, 6.546, 8.29], [8.113, 0.503, 12.102], [2.059, 8.61, 8.795], [2.05, 9.715, 11.414], [5.366, 3.629, 8.608], [9.423, 6.675, 9.88], [2.837, 3.448, 9.168], [5.118, 7.669, 9.591], [8.251, 4.642, 6.327], [6.5, 3.488, 12.616], [2.696, 5.463, 13.572], [5.563, 1.014, 12.69], [6.03, 10.327, 8.732], [4.247, 4.987, 6.564], [6.332, 0.035, 10.289], [10.263, 1.562, 8.815], [2.362, 8.538, 10.379], [8.074, 7.434, 7.735], [4.642, 2.486, 6.309], [9.298, 1.867, 6.043], [9.106, 3.44, 5.605], [2.057, 1.662, 11.05], [2.879, 0.58, 6.217], [6.569, 0.041, 11.88], [3.098, 4.537, 12.341], [4.71, 0.629, 8.191], [7.489, 8.835, 5.622], [3.878, 3.184, 13.003], [4.408, 0.924, 6.601], [1.352, 7.352, 10.813], [1.736, 0.589, 12.236], [7.22, 0.104, 7.678], [6.266, 7.423, 12.401], [5.75, 8.758, 8.495], [9.016, 5.047, 7.716], [2.831, 7.26, 6.661], [9.613, 0.58, 9.923], [2.324, 0.755, 13.693], [1.318, 0.357, 6.597], [1.547, 7.996, 7.387], [1.697, 3.051, 10.309], [2.114, 3.246, 16.033], [4.106, 4.856, 11.018], [7.268, 7.373, 6.302], [4.265, 6.544, 6.984], [10.118, 6.504, 12.364], [5.257, 3.793, 6.996], [1.049, 0.831, 8.134], [10.262, 7.393, 11.061], [5.643, 7.14, 6.342], [7.098, 10.354, 6.066], [4.846, 2.424, 10.702], [3.95, 8.299, 10.522], [0.276, 7.023, 7.67], [9.503, 10.498, 11.416], [6.534, 9.068, 12.563], [0.271, 2.92, 9.55], [8.124, 0.929, 5.404], [9.049, 5.997, 13.435], [4.021, 7.507, 17.669], [0.428, 1.891, 23.165], [0.429, 7.146, 23.163], [5.681, 3.044, 23.586], [0.469, 9.93, 17.964], [5.646, 3.458, 18.286], [9.182, 8.295, 23.588], [9.179, 9.731, 22.059], [0.478, 0.857, 19.474], [9.183, 9.997, 19.937], [2.174, 8.293, 23.589], [7.428, 7.147, 23.168], [7.428, 0.642, 21.578], [3.928, 0.641, 21.576], [2.179, 4.48, 22.066], [5.679, 8.295, 23.596], [9.179, 5.853, 23.536], [5.66, 7.227, 19.6], [5.885, 9.591, 16.167], [2.15, 4.754, 19.843], [5.661, 8.752, 18.137], [2.283, 8.75, 18.096], [7.436, 0.937, 19.537], [2.135, 7.252, 19.426], [7.432, 3.368, 21.772], [3.929, 5.893, 21.581], [0.432, 5.884, 21.584], [7.54, 10.146, 17.977], [0.43, 3.358, 21.774], [3.928, 7.144, 23.168], [5.676, 0.604, 23.533], [2.178, 9.728, 22.058], [7.4, 4.678, 17.953], [0.428, 8.608, 21.765], [2.181, 5.851, 23.538], [5.68, 4.484, 22.062], [3.859, 10.011, 17.97], [3.91, 0.892, 19.467], [9.174, 7.263, 19.702], [5.678, 9.732, 22.064], [9.182, 4.482, 22.065], [7.428, 6.117, 19.412], [5.657, 4.725, 19.902], [9.461, 9.019, 16.063], [2.194, 3.388, 18.018], [7.275, 2.135, 17.8], [2.177, 3.04, 23.594], [2.196, 2.006, 19.646], [3.929, 3.366, 21.777], [9.201, 4.738, 19.865], [0.392, 4.677, 17.836], [3.918, 6.115, 19.37], [5.691, 9.976, 19.844], [9.178, 0.601, 23.532], [3.93, 8.615, 21.779], [0.428, 0.634, 21.58], [9.77, 6.527, 14.864], [9.161, 2.018, 19.568], [7.428, 5.894, 21.584], [9.333, 2.992, 16.039], [9.11, 8.748, 18.313], [9.179, 3.043, 23.591], [5.677, 5.853, 23.536], [2.184, 9.963, 19.898], [7.429, 1.898, 23.161], [0.39, 5.979, 19.433], [7.428, 8.615, 21.777], [2.177, 0.599, 23.53], [3.928, 1.894, 23.162], [9.177, 3.404, 17.998], [3.999, 2.219, 17.859], [0.145, 7.315, 17.706], [5.151, 7.107, 13.464], [1.905, 8.241, 15.941], [3.649, 6.896, 14.98], [7.776, 2.753, 14.195], [10.31, 0.878, 15.982], [5.676, 2.05, 19.767], [6.75, 0.788, 16.349], [0.166, 7.723, 15.946], [7.431, 7.595, 17.834], [0.461, 2.088, 17.854], [3.98, 4.742, 17.891], [8.057, 0.563, 15.174], [3.63, 1.966, 15.032], [7.678, 6.865, 13.141], [5.832, 2.135, 15.625], [0.428, 4.299, 15.056], [9.084, 4.441, 13.607], [7.498, 8.792, 14.818]]}, "structure_after_r2SCAN": {"cell_angstrom": [10.5, 10.5, 29.0], "elements": "O O O O O O Si O O O O Si O Si O O O O O O Si Si O O O Si O O Si Si O O Si O O O Si Si O O O Si O Si O Si O O O O O Si Si Si O O Si Si O Si O Si O Si O O O Si O O O Si O Hf Hf O O Hf O Hf Hf O O Hf O O Hf O O O O O Hf Hf Hf O O O O O O Hf O Hf O O O Hf O Hf O Hf Hf Hf O O Hf O O O O O O Hf O O O O O O O O Hf O O O Hf Hf O O Hf Hf O O O O Ca Ca Ca O Ti Ti O O O O Ca O O Ca O Ca", "tags": "011100101001001010101011100101000010110010110100011001110010010011011101122211221122222221111111222122221222111221111121211112221121122121222111111111111111111111", "positions_angstrom": [[5.513, 0.102, 5.718], [0.068, 0.565, 12.382], [1.752, 3.964, 11.582], [6.222, 7.033, 10.617], [1.048, 9.253, 6.481], [4.401, 6.578, 8.606], [4.329, 3.61, 9.83], [0.268, 1.223, 5.676], [9.684, 8.844, 11.199], [9.171, 1.807, 7.663], [7.974, 6.078, 5.548], [5.31, 2.451, 12.166], [6.774, 4.021, 6.527], [9.333, 6.546, 8.29], [8.102, 0.419, 12.024], [2.059, 8.61, 8.795], [2.014, 9.596, 11.396], [5.366, 3.629, 8.608], [9.451, 6.607, 9.892], [2.837, 3.448, 9.168], [5.145, 7.652, 9.556], [8.251, 4.642, 6.327], [6.577, 3.308, 12.422], [2.688, 5.249, 13.566], [5.55, 0.848, 12.66], [6.03, 10.327, 8.732], [4.247, 4.987, 6.564], [6.321, -0.012, 10.284], [10.263, 1.562, 8.815], [2.406, 8.454, 10.354], [8.074, 7.434, 7.735], [4.642, 2.486, 6.309], [9.298, 1.867, 6.043], [9.106, 3.44, 5.605], [2.063, 1.545, 10.976], [2.879, 0.58, 6.217], [6.581, -0.126, 11.863], [3.166, 4.368, 12.337], [4.71, 0.629, 8.191], [7.489, 8.835, 5.622], [3.962, 3.021, 12.963], [4.408, 0.924, 6.601], [1.423, 7.228, 10.722], [1.714, 0.485, 12.159], [7.22, 0.104, 7.678], [6.361, 7.213, 12.238], [5.75, 8.758, 8.495], [9.016, 5.047, 7.716], [2.831, 7.26, 6.661], [9.594, 0.562, 9.878], [2.232, 0.576, 13.648], [1.318, 0.357, 6.597], [1.547, 7.996, 7.387], [1.715, 2.975, 10.293], [2.224, 2.805, 15.517], [4.146, 4.751, 11.032], [7.268, 7.373, 6.302], [4.265, 6.544, 6.984], [10.279, 6.652, 12.441], [5.257, 3.793, 6.996], [1.049, 0.831, 8.134], [10.342, 7.359, 11.017], [5.643, 7.14, 6.342], [7.098, 10.354, 6.066], [4.804, 2.292, 10.634], [3.998, 8.275, 10.523], [0.276, 7.023, 7.67], [9.496, 10.442, 11.346], [6.62, 8.866, 12.445], [0.275, 2.902, 9.566], [8.124, 0.929, 5.404], [9.16, 5.748, 13.185], [4.214, 7.187, 17.133], [0.625, 1.51, 22.545], [0.626, 6.765, 22.544], [5.878, 2.663, 22.967], [0.677, 9.651, 17.363], [5.872, 3.072, 17.496], [9.379, 7.914, 22.968], [9.376, 9.35, 21.44], [0.667, 0.524, 18.895], [9.385, 9.64, 19.326], [2.37, 7.912, 22.97], [7.625, 6.766, 22.548], [7.625, 0.261, 20.959], [4.125, 0.26, 20.957], [2.376, 4.099, 21.447], [5.876, 7.914, 22.976], [9.376, 5.472, 22.917], [5.889, 6.884, 18.981], [6.004, 9.428, 15.669], [2.372, 4.397, 19.235], [5.824, 8.458, 17.584], [2.428, 8.41, 17.543], [7.694, 0.629, 18.96], [2.342, 6.884, 18.849], [7.629, 2.987, 21.152], [4.126, 5.512, 20.962], [0.629, 5.503, 20.964], [7.747, 9.846, 17.391], [0.627, 2.978, 21.154], [4.125, 6.763, 22.548], [5.873, 0.223, 22.914], [2.374, 9.348, 21.438], [7.591, 4.376, 17.278], [0.626, 8.227, 21.145], [2.378, 5.47, 22.918], [5.877, 4.103, 21.442], [4.006, 9.686, 17.376], [4.097, 0.556, 18.865], [9.333, 6.914, 19.031], [5.875, 9.351, 21.444], [9.379, 4.101, 21.446], [7.604, 5.75, 18.762], [5.854, 4.36, 19.24], [9.732, 8.721, 15.458], [2.371, 3.056, 17.478], [7.675, 1.836, 17.269], [2.374, 2.66, 22.975], [2.388, 1.656, 19.089], [4.126, 2.986, 21.158], [9.4, 4.392, 19.229], [0.636, 4.42, 17.219], [4.149, 5.73, 18.763], [5.874, 9.628, 19.259], [9.374, 0.22, 22.912], [4.126, 8.234, 21.159], [0.625, 0.253, 20.96], [9.704, 6.048, 14.73], [9.404, 1.697, 19.082], [7.624, 5.513, 20.964], [9.623, 2.732, 15.446], [9.316, 8.436, 17.69], [9.376, 2.662, 22.972], [5.874, 5.472, 22.916], [2.367, 9.6, 19.311], [7.626, 1.517, 22.541], [0.594, 5.668, 18.822], [7.625, 8.234, 21.157], [2.374, 0.218, 22.91], [4.125, 1.513, 22.543], [9.415, 3.08, 17.422], [4.111, 1.881, 17.257], [0.405, 7.077, 17.146], [5.279, 6.83, 13.3], [2.121, 7.917, 15.404], [3.908, 6.486, 14.92], [8.099, 2.513, 13.728], [10.814, 0.722, 15.289], [5.889, 1.678, 19.012], [7.001, 0.525, 15.88], [0.382, 7.388, 15.356], [7.599, 7.333, 17.104], [0.632, 1.812, 17.332], [4.19, 4.433, 17.199], [8.236, 0.302, 14.699], [3.881, 1.529, 14.85], [7.777, 6.591, 12.865], [6.062, 2.089, 15.453], [0.714, 4.057, 14.518], [9.332, 4.211, 12.97], [7.648, 8.303, 14.67]]}, "run_times": ["melt and quench of 2 cells with the learned potential PET-MAD, 64 runs (162 atoms): 3,599 to 6,695 s each on 4 vCPUs (AMD EPYC, Intel Xeon).", "r²SCAN relaxation, 128 runs (162 atoms): 122 to 796 s each on 16 vCPUs (AMD EPYC, Intel Xeon).", "HSE06 single point, 4 runs (162 atoms): 448 to 781 s each on 16 vCPUs (AMD EPYC, Intel Xeon)."]}